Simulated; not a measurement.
{"formula": "CaAl", "space_group": "Cmcm", "property": "optical response and colour of a metal", "method": {"name": "r²SCAN", "program": "dft", "known_error": "In our tests on 21 metals, its reflectance near 633 nm missed the measured one by 4 percentage points in the median, but by 19 to 28 in copper, TiN and AuAl₂, and in an earlier test by 38 in VN."}, "notes": ["The spectrum is that of independent particles, without local fields or spin–orbit coupling. The free electrons' damping isn't calculated, but taken as 0.1 eV. The transitions between bands are smeared by 0.1 eV, and their lifetimes, which would smooth peaks and dips, are left out.", "A reflectance is a flat surface's at normal incidence, and the colour is that of its mirror reflection in daylight. They and ε are means over polarisations. The film is free-standing and has that mean ε, and the sunlight is AM1.5G. The sphere is far smaller than the wavelength, and a value for a range is a mean over photon energy.", "The lowest plasmon is taken as the first energy at which ε₁ rises through zero with an ε₂ under 2, or under 5 if that zero is sharp. The strongest peak of energy loss can lie far higher. Over 8 eV ε₁ often grazes zero, so the plasmon can be many eV wide, and another zero could have counted. Its energy hasn't been tested against measurement."], "structure": {"cell": {"a": 4.072, "b": 11.924, "c": 4.527}, "sites": [["Ca", "4c", 0, 0.1503, 0.25], ["Al", "4c", 0, 0.4367, 0.25]], "relaxed_in": "r²SCAN", "starting_structure": "a calculated one, made by putting other elements into a structure from the Materials Project or the Crystallography Open Database and relaxing it with the learned potential PET-OMat"}, "values": {"unscreened_plasma_energy_of_free_electrons_eV": 4.28, "least_unscreened_plasma_energy_over_polarisations_eV": 2.45, "polarisation_of_plasmon_and_onset": "along a", "lowest_plasmon_eV": 11.71, "interband_onset_eV": null, "reflectance_percent": {"450 nm": 54, "550 nm": 59, "633 nm": 62, "650 nm": 63}, "permittivity_at_633_nm": {"ε1": -7.9, "ε2": 14}, "interband_ε2": {"0.5 eV": 12, "0.75 eV": 14, "1 eV": 22, "1.25 eV": 27, "1.5 eV": 30, "2 eV": 13, "3 eV": 6.3, "5 eV": 5.2}, "plasmonic_quality_−ε1/ε2_at_633_nm": 0.56, "colour_CIELAB": {"L*": 81, "a*": 0, "b*": 4, "C*": 4}, "sunlight_absorbed_by_an_opaque_piece_percent": 38, "daylight_through_a_10_nm_film_percent": 34, "width_of_hyperbolic_range_eV": 0.49, "absorption_of_a_small_sphere_in_water_um2_per_um3": {"400 to 700 nm": 29, "700 to 1350 nm": 4.4}, "mean_interband_ε2_from_800_to_2500_nm": 21}, "ground_state": {"method": "r²SCAN", "program": "dft", "energy_above_hull_meV_per_atom": 31, "magnetic_order": "none"}, "notes_on_the_results": {"notes": ["The free electrons' plasma energy is 4.28 eV (6.3 along a, 2.4 along b and 3.0 along c). The plasmon is given for light polarised along a, where the crystal conducts best. That polarisation's ε₁ first rises through zero at 4.24 eV, but with an ε₂ of 3.3 that is too damped to count as a plasmon. With such a loss a zero counts only if its width is under a fifth of its energy, and this one's width is 2.37 eV. The lowest zero that is sharp, or has little loss, is the plasmon at 11.71 eV.", "Up to 8 eV, the mean ε₂ of the transitions between bands has a local peak of 30 at 1.4 eV. For light polarised along a, the ε₂ of the transitions between bands is already over 1 at 0.3 eV, the lowest energy that is looked at, so no onset is given. A clear window, in which it stays under 1 just above the plasmon, is looked for only where the plasmon lies under 5 eV.", "The absorption of a small sphere of it in water has no strong, clear peak between 0.5 and 5 eV, but rises to 88 μm² per μm³ by 5 eV. The sphere's plasmon needs ε₁ near −3.5 and a small ε₂.", "From 0.59 eV to 1.08 eV the crystal is hyperbolic: ε₁ is negative for one polarisation and positive for another, and in both larger in size than ε₂. The loss matters least at 0.82 eV, where ε is −59 + 26i along a, 18 + 11i along b and 34 + 15i along c. Its lower end is set by the positive ε₁, and just beyond it ε is 8.5 + 9.0i along c. Its upper end is set by the positive ε₁, and just beyond it ε is 23 + 24i along b.", "The remaining notes are on the crystal's structure and ground state.", "Another structure of this formula, one built by analogy with a form of EuAl, in space group Pmmn, lies 31 meV per atom below the crystal."]}, "run_times": {"this_property": ["r²SCAN single point with independent-particle optics (4 atoms, 540 k-points, 270-point k-mesh for the optics, 55 bands, k·p interpolation between the k-points): 42 s on 4 vCPUs (Intel Xeon)."]}}